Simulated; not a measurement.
{"formula": "Sr9Cu2Zn4O14", "space_group": "C2/m", "property": "electronic permittivity and Born charges", "method": {"name": "HSE06 perturbation theory, with the ions held, on the structure from r²SCAN", "program": "dft", "known_error": "In our tests of HSE06 on 19 crystals without moments, the electronic permittivity was typically 2% from the measured one, and at worst 35% too low."}, "notes": ["The indices and the reflectance, at normal incidence, hold well below the gap and above the vibrations, and the polarisability is by Clausius and Mossotti's relation. A single permittivity is a mean over directions, and the single index and the reflectance follow from the mean electronic permittivity. The principal indices are listed lowest first, and the birefringence is their spread.", "Tensors have x along a and y in the plane of a and b, and a Born tensor is that of the atom at its site's listed position, with a row for each direction of the field. An element's sites are numbered in the structure's order.", "The structure's stability wasn't tested in HSE06.", "The remaining notes are on the crystal's structure and ground state.", "r²SCAN binds monovalent Cu in oxides too weakly against divalent Cu and the metal, by about 0.1 eV for each Cu atom in our test against measurement. So it makes Cu₂O unstable against CuO and Cu, though the real one is stable.", "r²SCAN puts Cu's and Ag's filled d levels too high, so such a compound's gap is typically 0.8 to 1.5 eV too narrow, and can close."], "values": {"electronic_permittivity": 3.6, "refractive_index": 1.9, "principal_refractive_indices": [1.882, 1.888, 1.922], "birefringence": 0.04, "reflectance_below_the_gap": 0.096, "electronic_polarisability_Å3_per_formula_unit": 49.5, "electronic_permittivity_tensor": [[3.56, 0, -0.01], [0, 3.7, 0], [-0.01, 0, 3.55]], "born_charges_e": [{"site": "Sr1", "mean": 2.5, "tensor": [[2.52, 0, -0.09], [0, 2.37, 0], [0.01, 0, 2.61]]}, {"site": "Sr2", "mean": 2.47, "tensor": [[2.76, 0, 0.16], [0, 2.35, 0], [0.12, 0, 2.31]]}, {"site": "Sr3", "mean": 2.46, "tensor": [[2.4, 0, -0.01], [0, 2.47, 0], [-0.01, 0, 2.52]]}, {"site": "Sr4", "mean": 2.42, "tensor": [[2.38, 0, 0.01], [0, 2.35, 0], [0.04, 0, 2.53]]}, {"site": "Sr5", "mean": 2.47, "tensor": [[2.5, 0, -0.05], [0, 2.39, 0], [-0.07, 0, 2.52]]}, {"site": "Cu", "mean": 0.31, "tensor": [[1.4, 0, 0.29], [0, -0.25, 0], [0.26, 0, -0.23]]}, {"site": "Zn1", "mean": 1.99, "tensor": [[1.92, 0, -0.02], [0, 2.28, 0], [-0.04, 0, 1.77]]}, {"site": "Zn2", "mean": 1.94, "tensor": [[1.54, 0, 0.02], [0, 2.34, 0], [-0.02, 0, 1.95]]}, {"site": "O1", "mean": -2.24, "tensor": [[-2.11, 0, 0.21], [0, -2.59, 0], [0.18, 0, -2.01]]}, {"site": "O2", "mean": -2.28, "tensor": [[-2.22, 0, -0.05], [0, -2.56, 0], [-0.06, 0, -2.06]]}, {"site": "O3", "mean": -2.31, "tensor": [[-2.57, 0, -0.09], [0, -2.19, 0], [-0.07, 0, -2.17]]}, {"site": "O4", "mean": -2.29, "tensor": [[-2.41, 0, -0.04], [0, -2.2, 0], [-0.08, 0, -2.27]]}, {"site": "O5", "mean": -1.98, "tensor": [[-2.44, 0, -0.11], [0, -1.72, 0], [-0.07, 0, -1.79]]}, {"site": "O6", "mean": -2.23, "tensor": [[-2.01, 0, -0.08], [0, -1.97, 0], [-0.02, 0, -2.71]]}, {"site": "O7", "mean": -1.98, "tensor": [[-2.4, 0, -0.19], [0, -1.87, 0], [-0.16, 0, -1.68]]}]}, "structure": {"cell": {"a": 22.109, "b": 3.614, "c": 11.298, "beta": 98.62}, "sites": [["Sr", "2a", 0, 0, 0], ["Sr", "4i", 0.0096, 0, 0.3087], ["Sr", "4i", 0.1866, 0, 0.3977], ["Sr", "4i", 0.1862, 0, 0.7251], ["Sr", "4i", 0.1934, 0, 0.0703], ["Cu", "4i", 0.3933, 0, 0.1238], ["Zn", "4i", 0.3899, 0, 0.7972], ["Zn", "4i", 0.3975, 0, 0.4616], ["O", "4i", 0.0811, 0, 0.5906], ["O", "4i", 0.0936, 0, 0.1437], ["O", "4i", 0.2974, 0, 0.7689], ["O", "4i", 0.3033, 0, 0.4297], ["O", "4i", 0.3095, 0, 0.0986], ["O", "4i", 0.4114, 0, 0.6355], ["O", "4i", 0.4748, 0, 0.1497]], "relaxed_in": "r²SCAN", "starting_structure": "a measured one from the Crystallography Open Database"}, "ground_state": {"method": "r²SCAN", "program": "dft", "energy_above_hull_meV_per_atom": 2, "magnetic_order": "none"}, "run_times": {"this_property": ["HSE06 single point (29 atoms, 10 k-points): 23 s on 16 vCPUs (AMD EPYC).", "HSE06 DFPT permittivity and Born charges with their ground state (29 atoms, 10 k-points): 11 min on 16 vCPUs (AMD EPYC).", "Together these used 3.0 vCPU-hours."]}}